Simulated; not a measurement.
{"formula": "BaTaSbO6", "space_group": "P-31c", "property": "Bader charges", "method": {"name": "r²SCAN, with Bader's analysis of the density", "program": "our DFT code", "known_error": "In our tests on over 100 crystals, our DFT code's and VASP's mean charges of an element differed by 0.01 e in the median, and by about 0.3 e at most, in perchlorates, where our DFT code's match a calculation with all the electrons."}, "notes": ["A Bader charge is not an oxidation state: in a salt it's usually smaller, and in an alloy it also counts how the atoms share the space.", "Our own script averages the atoms' charges, and gives any maximum of the density on a bond between two like atoms of a non-metal or metalloid to those atoms.", "The values leave out spin–orbit coupling.", "The remaining notes are on the crystal's structure and ground state.", "In a wide-gap oxide of Ti, V, Nb, Ta, Mo or W, the gap in r²SCAN is typically 0 to 15% below the measured edge of absorption, by our tests."], "structure": {"cell": {"a": 5.363, "c": 11.422}, "sites": [["Ba", "2b", 0, 0, 0], ["Ta", "2c", "1/3", "2/3", 0.25], ["Sb", "2d", "2/3", "1/3", 0.25], ["O", "12i", -0.0006, 0.3917, 0.1524]], "relaxed_in": "r²SCAN", "starting_structure": "a calculated one from the Alexandria database"}, "values": {"mean_charges_e": {"Ba": 1.72, "Ta": 3.01, "Sb": 3.06, "O": -1.3}, "mean_basin_volumes_Å3": {"Ba": 26.0, "Ta": 9.2, "Sb": 9.1, "O": 16.3}}, "ground_state": {"method": "r²SCAN", "program": "our DFT code", "energy_above_hull_meV_per_atom": 42, "magnetic_order": "none"}, "run_times": {"this_property": ["Our DFT code, r²SCAN single point with Bader charges (18 atoms, 196 k-points): 26 s on 4 vCPUs (AMD EPYC)."]}}